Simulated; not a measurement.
{"formula": "SrCo2Si", "space_group": "R-3m", "property": "magnetic moments under pressure", "method": {"name": "r²SCAN, from cells of slightly less and more volume with the shape and atoms relaxed, at 0 K", "program": "dft", "known_error": "In our tests of r²SCAN on three strongly magnetic metals, the net moment's fall with pressure was within 12% of the measured one in two of them, but three times too small in YFe₂, and in 29 crystals whose d ln m/d ln V was 1 or more, another meta-GGA found no magnetic order in half, and typically differed by a factor of two in the rest."}, "notes": ["The remaining notes are on the crystal's structure and ground state.", "r²SCAN puts the magnetic metals Cr, Fe and Co too low in energy beside many of their compounds, so one that has been made can seem unstable, most of all where that element is among its competing phases.", "r²SCAN can give a metal moments that are too large, or that the real one lacks, and can choose the wrong order."], "caution": "The crystal's structure or ground state is in some doubt; see the notes after the results.", "values": {"log_moment_slope_with_log_volume": 0.65, "hydrostatic_bulk_modulus_GPa": 79.2}, "structure": {"cell": {"a": 4.067, "c": 16.238}, "sites": [["Sr", "3a", 0, 0, 0], ["Co", "6c", 0, 0, 0.1784], ["Si", "3b", 0, 0, 0.5]], "relaxed_in": "r²SCAN", "starting_structure": "a calculated one from the Alexandria database"}, "ground_state": {"method": "r²SCAN", "program": "dft", "energy_above_hull_meV_per_atom": 32, "magnetic_order": "antiferromagnetic", "kind_of_order_is_decided_in_this_method": false}, "notes_on_the_results": {"notes": ["With 2% less and more volume (steps of 0.02 in ln V), and the shape and atoms relaxed, in the same magnetic order, the pressure changes by +1.64 and −1.53 GPa, which is a bulk modulus of 79.2 GPa. Each 1% of volume changes a by 0.24% and c by 0.53%.", "The integral of the spin density's size, which is 1.01 μB per atom, changes by −1.39% when squeezed and by +1.21% when stretched, so d ln m/d ln V is 0.65.", "The remaining notes are on the crystal's structure and ground state.", "The magnetic order is undecided, since the lowest states are too close to rank with confidence."]}, "run_times": {"this_property": ["r²SCAN relaxation in a fixed cell, 5 runs (8 atoms, 722 k-points, spin-polarised): from 17 s to 25 s (both of those: 3 steps) on 16 vCPUs (Intel Xeon), summing to 1.7 min."]}}